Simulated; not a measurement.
{"formula": "LiBaPuO3", "space_group": "P2_1/m", "property": "refractive index and optical absorption", "method": {"name": "r²SCAN by independent particles, moved to HSE06's gap, without excitons, local fields, phonons or spin–orbit coupling", "program": "dft", "known_error": "In our test on PbTe, whose gap spin–orbit coupling nearly closes, this method falsely made it a solar cell of 28% efficiency."}, "notes": ["Spin–orbit coupling, which is left out, splits a partly filled f shell, and may change the gap and this spectrum markedly.", "The onsets share the error of HSE06's gap. We have no test on such magnets, and in our tests on four magnetic dioxides of actinides HSE06 missed the measured gap by 0.3 eV on average.", "The remaining notes are on the crystal's structure and ground state.", "A partly filled 5f shell has several states in r²SCAN, and a calculation can end in one that is up to 0.1 eV per atom above the lowest, with another gap and another ranking of the magnetic orders.", "r²SCAN puts the filled 5f levels of plutonium too high and the empty ones too low, so the real gap may be much wider than r²SCAN's, as it was by 1.5 to 2 eV in our tests of three dioxides.", "The ground state's two gaps alone don't show whether spin–orbit coupling has inverted the bands.", "With spin–orbit coupling a gap in r²SCAN is usually too narrow, unless the bands are inverted, so it needn't be nearer the real one than the gap without.", "r²SCAN can choose the wrong magnetic order, or give one to a crystal that really has none."], "caution": "Some of these results are doubtful; see the notes after them.", "values": {"refractive_index_at_long_wavelengths": 2.14, "electronic_permittivity": 4.6, "refractive_index_at_589_nm": 2.23, "refractive_index_at_589_nm_by_polarisation": {"at 33° from c": 2.12, "at 26° from a": 2.2, "at 26° from b": 2.36}, "birefringence_at_long_wavelengths": 0.253, "birefringence_at_589_nm": 0.245, "abbe_number": null, "onset_of_direct_absorption_at_1_per_μm_eV": 1.65, "onset_above_band_gap_eV": 0.0, "onset_of_direct_absorption_at_10_per_μm_eV": 2.25, "direct_absorption_at_589_nm_per_μm": 6.6, "efficiency_of_an_ideal_solar_cell_0.5_μm_thick_by_direct_absorption_percent": 29.7}, "structure": {"cell": {"a": 7.416, "b": 3.55, "c": 7.52, "beta": 102.78}, "sites": [["Li", "2e", 0.0915, 0.25, 0.0785], ["Ba", "2e", 0.7336, 0.25, 0.185], ["Pu", "2e", 0.6753, 0.25, 0.6643], ["O", "2e", 0.3472, 0.25, 0.5601], ["O", "2e", 0.3555, 0.25, 0.133], ["O", "2e", 0.978, 0.25, 0.8288]], "relaxed_in": "r²SCAN", "starting_structure": "a calculated one from the Alexandria database"}, "ground_state": {"method": "r²SCAN", "program": "dft", "energy_above_hull_meV_per_atom": 15, "magnetic_order": "antiferromagnetic"}, "notes_on_the_results": {"notes": ["Spin–orbit coupling takes much of r²SCAN's gap, so this spectrum, which lacks it, may be far from the real one.", "Every transition is moved up by 1.14 eV, which makes the least direct gap 1.65 eV, as in HSE06. That is also its band gap.", "The transition across r²SCAN's least direct gap, at Γ, is weak: its Kane energy 2|p|²/m is 0.21 eV, as a mean over polarisations. No transition at that point up to 3.0 eV higher has a mean Kane energy of 1 eV.", "Some polarisation reaches 1 per μm at 1.65 eV, and at 1.91 eV all of them do, a spread of 0.26 eV. The first polarisation lies at 30° from b and the last at 6° from a, 80° apart.", "Up to 9 eV, the mean ε₂, smoothed by 0.1 eV, has peaks of 1.8 at 1.8 eV, 2.0 at 2.3 eV and 1.4 at 3.9 eV.", "Light of 589 nm lies above the direct gap, so the index there is the real part of a complex one, which we haven't tested and which can change fast with the wavelength. The mean index doesn't rise from 656 nm to 486, where it is 2.22 and 1.95, so it has no Abbe number.", "Sunlight (AM1.5G) offers 23.9 mA/cm² above the band gap of 1.65 eV, of which a film 500 nm thick on a mirror, with no reflection at its front, absorbs 23.8. With only the radiative loss of a perfect absorber with that gap, a film's efficiency would be 29.7%. That is as uncertain as the absorption near the edge.", "The shift exceeds the gap that it corrects, so the strength of the absorption near the edge is uncertain. Where that absorption is strong, the index is uncertain too, even at long wavelengths. In a magnet one shift for all transitions is crude, and those within an ion's own shell, which colour many such crystals, are missing. Its magnetic order, with its orbitals, has less symmetry than the given structure, and so adds to any difference between polarisations. Domains, or warmth, would average that part out. With Pu, spin–orbit coupling could lower the edge by anything from almost nothing to about 1.2 eV, and no value from this spectrum is corrected for that. If p, d or f levels of Pu form a band edge, spin–orbit coupling mixes them, which can brighten a weak or forbidden transition, though not one that parity forbids, and can shrink the spread between polarisations. r²SCAN misplaces the f levels of Pu, so the transitions from or to them are unreliable.", "The remaining notes are on the crystal's structure and ground state.", "The ground state's moments on plutonium are the spins alone, without the orbital moments that spin–orbit coupling brings. The real moments on plutonium, and their order, may be quite different, or they may vanish.", "A distortion to a lower symmetry strains the crystal by up to 0.5% and shifts atoms by up to 0.02 Å, which is averaged out in the structure that is given."]}, "run_times": {"this_property": ["HSE06 single point with band energies, 2 runs (12 atoms, 48 k-points, bands at 4 k-points, spin-polarised): 8.6 to 16 min each on 16 vCPUs (Intel Xeon).", "PBEsol+U single point, 2 runs (12 atoms, 12 k-points, spin-polarised): 16 s to 1.8 min each on 4 vCPUs (Intel Xeon).", "PBEsol+U search for the lowest filling of the orbitals (12 atoms, 12 k-points, spin-polarised, light settings): 84 s on 4 vCPUs (Intel Xeon).", "r²SCAN single point with independent-particle optics, 2 runs (12 atoms, 192 k-points, spin-polarised): 3.5 min (1 k-point for the optics, 51 empty bands) and 21 min (74 empty bands, k·p interpolation between the k-points) on 16 vCPUs (Intel Xeon).", "Together these used 13 vCPU-hours."]}}